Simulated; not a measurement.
{"formula": "Ca2Ti6O11N2", "space_group": "Cm", "property": "band gap", "method": {"name": "HSE06, without phonons or spin–orbit coupling, but for the values that name the coupling", "program": "dft", "known_error": "In our tests on 25 oxides of early transition metals to which it gave 2 to 4 eV, HSE06 missed the measured gap, mostly an edge of absorption, by 0.4 eV on average, and was usually too wide."}, "notes": ["HSE06's band edges were sought on its k-mesh, at points where the ground state's bands lie at or near their edges, and where its own levels pointed to a narrower gap. So a place that symmetry doesn't fix is usually taken from those bands, and is only rough.", "Coordinates of k are in the reciprocal axes of the conventional cell."], "caution": "The crystal's structure or ground state is in some doubt; see the notes after the results.", "values": {"band_gap_eV": 2.95, "gap_type": "indirect", "valence_top_at": "near k = (0.02, 0.16, −0.5)", "conduction_bottom_at": "Γ", "least_direct_gap_eV": 3.24, "least_direct_gap_at": "near k = (0.05, 0.1, 0.49)", "band_gap_with_spin_orbit_eV": 2.95}, "structure": {"cell": {"a": 14.661, "b": 3.775, "c": 9.388, "beta": 100.9}, "sites": [["Ca", "2a", 0, 0, 0], ["Ca", "2a", 0.0892, 0, 0.5492], ["Ti", "2a", 0.3126, 0, 0.0706], ["Ti", "2a", 0.3659, 0, 0.4014], ["Ti", "2a", 0.4115, 0, 0.7241], ["Ti", "2a", 0.66, 0, 0.8961], ["Ti", "2a", 0.6923, 0, 0.2547], ["Ti", "2a", 0.7743, 0, 0.5946], ["O", "2a", 0.1782, 0, 0.9318], ["O", "2a", 0.232, 0, 0.2485], ["O", "2a", 0.3848, 0, 0.939], ["O", "2a", 0.4098, 0, 0.2272], ["O", "2a", 0.4727, 0, 0.5437], ["O", "2a", 0.5361, 0, 0.8368], ["O", "2a", 0.5957, 0, 0.1082], ["O", "2a", 0.6475, 0, 0.4215], ["O", "2a", 0.6784, 0, 0.7071], ["O", "2a", 0.7762, 0, 0.0663], ["O", "2a", 0.8329, 0, 0.3979], ["N", "2a", 0.2917, 0, 0.5701], ["N", "2a", 0.8865, 0, 0.7345]], "relaxed_in": "r²SCAN", "starting_structure": "a calculated one from the Alexandria database"}, "ground_state": {"method": "r²SCAN", "program": "dft", "energy_above_hull_meV_per_atom": 69, "band_gap_eV": 2.07, "magnetic_order": "none"}, "notes_on_the_results": {"notes": ["Spin–orbit coupling doesn't change the gap in r²SCAN on this structure, and so is taken not to change HSE06's.", "The remaining notes are on the crystal's structure and ground state.", "Learned potentials relaxed some other structures of this formula and put them higher, and DFT didn't calculate them, so one may still be lower."]}, "run_times": {"this_property": ["HSE06 single point with band energies (21 atoms, 48 k-points, bands at 3 k-points): 52 s on 16 vCPUs (AMD EPYC).", "r²SCAN+SOC single point with band energies (21 atoms, 48 k-points, with a search for the band edges over many further k-points): 81 s on 16 vCPUs (AMD EPYC).", "Together these used 35 vCPU-minutes.", "Of these, the runs added for a study of the band edges with spin–orbit coupling (methods run: r²SCAN+SOC) used 22 vCPU-minutes.", "A calculation may also rest on runs that weren't added for it."]}}